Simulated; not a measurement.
{"formula": "TaNb4Al", "space_group": "C2/m", "property": "electric field gradients and quadrupole couplings", "method": {"name": "r²SCAN", "program": "dft", "known_error": "In our tests on 74 crystals, 83 quadrupole couplings of various elements lay typically 10% from the measured ones, and within 25% four times in five, though small ones can be far off."}, "notes": ["The gradients are for atoms at rest. Vzz is the tensor's principal value of largest size. A coupling is the size of eQVzz/h, for the isotope's tabulated quadrupole moment Q (Stone, IAEA, INDC(NDS)-0833, 2021). A site's number counts its element's sites in the structure's order.", "Spin–orbit coupling is left out, which can move the gradients at and beside Ta. In our tests it moved some heavy elements' by next to nothing, and Bi's in Bi₂Se₃ by over half."], "caution": "Some of these results are doubtful; see the notes after them.", "structure": {"cell": {"a": 10.276, "b": 3.485, "c": 6.164, "beta": 104.71}, "sites": [["Ta", "2a", 0, 0, 0], ["Nb", "4i", 0.3325, 0, 0.6724], ["Nb", "4i", 0.3368, 0, 0.177], ["Al", "2c", 0, 0, 0.5]], "relaxed_in": "r²SCAN", "starting_structure": "a calculated one from the Alexandria database"}, "values": {"sites": {"Ta": {"Vzz_1e21_V_per_m2": 6.41, "asymmetry": 0.78, "isotope": "181Ta", "quadrupole_coupling_size_MHz": 491, "highest_NQR_line_MHz": 98.4}, "Nb1": {"Vzz_1e21_V_per_m2": -4.93, "asymmetry": 0.94, "isotope": "93Nb", "quadrupole_coupling_size_MHz": 38.2, "highest_NQR_line_MHz": 5.88}, "Nb2": {"Vzz_1e21_V_per_m2": 1.61, "asymmetry": 0.09, "isotope": "93Nb", "quadrupole_coupling_size_MHz": 12.5, "highest_NQR_line_MHz": 2.08}, "Al": {"Vzz_1e21_V_per_m2": -0.73, "asymmetry": 0.48, "Vzz_axis": "at 70° to its shortest bond (to Nb)", "isotope": "27Al", "quadrupole_coupling_size_MHz": 2.6, "highest_NQR_line_MHz": 0.747}}}, "ground_state": {"method": "r²SCAN", "program": "dft", "energy_above_hull_meV_per_atom": 98, "magnetic_order": "none"}, "notes_on_the_results": {"notes": ["By Löwdin's projections, Al's p orbital along the axis of Vzz holds 0.87 electrons, and the two across it 0.81 each on average. These counts move charge from anions to cations, so they compare only between sites with like neighbours, and to about 0.03 electron. In our tests an imbalance of under 0.2 electron followed the gradient poorly.", "At Ta, Nb1 and Nb2, a coarser mesh of k-points may change the gradient by up to a quarter, or by 0.04 × 10²¹ V/m² where it is small.", "Where the asymmetry is near 1, Vzz's sign and axis say little."]}, "run_times": {"this_property": ["r²SCAN single point with electric field gradients, 2 runs (6 atoms): 15 s (1,944 k-points) and 27 s (4,032 k-points) on 16 vCPUs (Intel Xeon).", "r²SCAN single point (6 atoms, 784 k-points): 26 s on 4 vCPUs (Intel Xeon).", "Together these used 13 vCPU-minutes."]}}